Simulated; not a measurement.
{"formula": "TlCdNpCl6", "space_group": "P-31c", "property": "magnetic ground state among collinear orders", "method": {"name": "r²SCAN+rVV10", "program": "dft", "known_error": "On compounds of Ce, Yb and the actinides in our tests, it told rightly whether a magnet has a net moment or is an antiferromagnet in 29 of 41, and gave moments to 30 of 43 that have no magnetic order."}, "notes": ["The moments are spins alone, and a site's is that within a sphere whose radius is about 0.4 of its atom's shortest bond.", "The values with spin–orbit coupling rest on a further run, with no atom moved and the spins started along c. All the others leave it out. A small change in an actinide's spin doesn't show that the coupling matters little.", "A partly filled 5f shell has several states in r²SCAN, and a calculation can end in one that is up to 0.1 eV per atom above the lowest, with another gap and another ranking of the magnetic orders.", "The moments on neptunium are the spins alone, without the orbital moment, which opposes the spin and is usually as large or larger. The real moments on neptunium, and their order, may be quite different, or they may vanish.", "r²SCAN puts the filled 5f levels of neptunium too high and the empty ones too low, so the real gap may be much wider than r²SCAN's, as it was by 1.5 to 2 eV in our tests of three dioxides.", "With spin–orbit coupling a gap in r²SCAN+rVV10 is usually too narrow, so it needn't be nearer the real one than the gap without."], "caution": "Some of these results are doubtful; see the notes after them.", "values": {"magnetic_order": "ferromagnetic", "kind_of_order_is_decided_in_this_method": false, "net_moment_μB_per_formula_unit": 4.0, "magnetisation_T": 0.17, "site_moments_μB": {"Np": 3.69}, "with_spin_orbit": {"sizes_of_spin_moments_μB": {"Np": 3.56}, "net_spin_moment_μB_per_formula_unit": 3.88}, "without_it_on_the_same_k_points": {"sizes_of_spin_moments_μB": {"Np": 3.69}, "net_spin_moment_μB_per_formula_unit": 4.0}, "list_of_orders_from_another_structure_or_filling": [{"order": "spins opposed in 2/3 of the Np–Np pairs at 7.08 Å and half at 7.66 Å", "energy_meV_per_magnetic_atom": -53}, {"order": "spins opposed in 2/3 of the Np–Np pairs at 7.08 Å and 1/3 at 7.66 Å", "energy_meV_per_magnetic_atom": -53}, {"order": "spins opposed in 2/3 of the Np–Np pairs at 7.08 Å and 2/3 at 7.66 Å", "energy_meV_per_magnetic_atom": -53}, {"order": "parallel spins", "energy_meV_per_magnetic_atom": 0}]}, "structure": {"cell": {"a": 7.036, "c": 13.1}, "sites": [["Tl", "2b", 0, 0, 0], ["Cd", "2c", "1/3", "2/3", 0.25], ["Np", "2d", "2/3", "1/3", 0.25], ["Cl", "12i", 0.0124, 0.3799, 0.1333]], "relaxed_in": "r²SCAN+rVV10", "starting_structure": "a calculated one from the Alexandria database"}, "ground_state": {"method": "r²SCAN+rVV10", "program": "dft", "energy_above_hull_meV_per_atom": 88}, "notes_on_the_results": {"notes": ["By their coarse meshes of k-points, the list's energies can be several meV off.", "The magnetic order is undecided, since the lowest states are too close to rank with confidence. One of them has opposed spins and no net moment, and the values are for another.", "This is the lowest state found from six collinear starts. The list's distances and energies, per Np, are from rougher runs with fewer k-points, on the structure to which parallel spins first relaxed. With the two compared states relaxed and with the full k-points, the best other state (spins opposed in none of the pairs at 7.08 Å and all at 7.66 Å) lies within 0.1 meV per Np of it. The list leaves out further states, from 0.0 up.", "Parallel spins gain 64 meV per Np by a distortion that changes the crystal's symmetry, to which an opposed order led, and the comparison allows for that. Much of that gain may come from another filling of the f orbitals, and not from the atoms' moves.", "A distortion to a lower symmetry strains the crystal by up to 1.3% and shifts atoms by up to 0.05 Å, which is averaged out in the structure that is given.", "The list is from before parallel spins gained 64 meV per Np, so its differences hold much of that gain, and aren't couplings of the spins."]}}